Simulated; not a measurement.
{"formula": "RhAs2", "space_group": "P2_1/c", "property": "point defect", "of": {"defect": "As vacancy", "site": ["As", "4e", 0.3434, 0.6274, 0.1311]}, "method": {"name": "r²SCAN supercell at one k-point, searched from several starting structures in PBEsol, corrected for its size, and set against HSE06's band edges", "program": "VASP 6.6.1, with our DFT code for the band edges and the permittivity, our DFT code for the search for higher spins, and pydefect 0.10.1 for the correction", "known_error": "This sort of defect wasn't checked systematically, but donors' levels deeper than 0.1 eV were 0.4 eV from measured ones on average, and anion vacancies' 0.6 eV; formation energies were 0.5 eV off for Schottky and Frenkel pairs, nearly all in halides, and a like calculation of neutral oxygen vacancies was 0.8 eV off."}, "caution": "Some of these results are doubtful; see the notes after them.", "values": {"host_band_gap_eV": 0.72, "stable_charges": null, "transition_levels": [{"charges": "0/-1", "above_valence_band_eV": null, "below_conduction_band_eV": null}], "formation_energy_with_fermi_level_at_valence_band_top_eV": {"0": 2.44, "-1": null, "-2": null}, "formation_energy_with_fermi_level_in_mid_gap_eV": null, "growth_for_these_energies": {"favours_the_defect": "most", "chemical_potentials_from_elements_at_0_K_eV": {"As": -0.61}, "in_equilibrium_with": ["solid Rh₂As from the Materials Project"]}, "opposite_growth": {"chemical_potentials_from_elements_at_0_K_eV": {"As": -0.27}, "in_equilibrium_with": ["solid RhAs₃ from the Materials Project"], "adds_to_formation_energy_eV": 0.34}, "unpaired_electrons": {"0": 1, "-1": null}}, "structure": {"cell": {"a": 6.092, "b": 6.106, "c": 6.178, "beta": 114.17}, "sites": [["Rh", "4e", 0.2278, 0.0009, 0.2114], ["As", "4e", 0.1614, 0.1291, 0.8182], ["As", "4e", 0.3434, 0.6274, 0.1311]], "relaxed_in": "r²SCAN", "starting_structure": "a calculated one from the Materials Project"}, "ground_state": {"method": "r²SCAN", "program": "our DFT code", "energy_above_hull_meV_per_atom": 0, "magnetic_order": "none"}, "notes_on_the_results": {"notes": ["Charges from +3 to −3 were calculated, in a supercell of 72 atoms whose images lie 11.3 Å apart. There, at one mean-value k-point, away from Γ, VASP relaxed 22 defect structures with PBEsol, and then, with r²SCAN, the best at each charge that the defect held. A relaxation stops, often at its first step in the second functional, once it is predicted to gain under 4 meV more in the first or 8 meV in the second, and that gain is counted. One that runs out of steps may have up to 50 meV left. The size correction (after Kumagai and Oba) uses a static permittivity of 28 to 30 by axis, from our DFT code's perturbation theory with r²SCAN. That functional gives this crystal a direct gap of only 0.54 eV, so the permittivity is a rough one, from a coarse k-mesh that avoids the points of high symmetry. Of two sites it is on the one that is lowest at a charge of +1, by 0.05 eV in PBEsol. Its other charges were started only there, and on another site its levels may differ.", "Aligned by the mean electrostatic potential, HSE06's valence-band top lies 0.19 eV below r²SCAN's, and its conduction-band bottom 0.11 eV above r²SCAN's, whose gap is 0.43 eV with the supercell's settings. Unless it is said below, a deep level stays put while those edges move, so its depth changes by that edge's shift.", "It isn't known whether the defect can turn positive.", "At a charge of 0, with one unpaired electron and 33% of the atoms' spin on one Rh and one As, its nearest As (at first 2.46 Å away) moves about 0.25 Å inwards, and its 3 nearest Rh (at first 2.51 Å away) move about 0.05 Å outwards. At a charge of −1, its nearest As (at first 2.46 Å away) moves about 0.25 Å inwards, and its 3 nearest Rh (at first 2.51 Å away) move about 0.05 Å outwards.", "Where a closed shell's last filled and first empty orbitals lay close in energy and were at least partly localised, our DFT code relaxed it in r²SCAN both without spin and as a triplet. For the charge of −1, where they lay 0.15 eV apart, the triplet was then relaxed in VASP too, and there it lies 0.01 eV higher than the closed shell. So the spin at −1 is unsure in r²SCAN. For the charge of −3, where they lay 0.26 eV apart, the triplet was then relaxed in VASP too, and there it puts an electron into the conduction band, and so isn't counted as a state of the defect; its total energy is 0.16 eV higher than the closed shell's. No state with opposed spins and no net moment was sought.", "For the charge of −3 the higher spin is passed over only for how its spread carriers are counted. With the true, wider gap the defect might hold them otherwise than in r²SCAN, and that spin might then be the lower. So the energy at a charge of −3 turns on that, and isn't settled.", "This method gives each carrier all of its band edge's move from r²SCAN to HSE06, or none of it, though a carrier may really take a part. Carriers in a wide orbital are given all of it, which raises the calculated state by 0.4 eV at a charge of +1, 0.2 eV at −2 and 0.4 eV at −3, and may be too much. So the energy at a charge of +1 or −3 turns on that, and isn't settled. That leaves the list of stable charges unsettled.", "A separate search, for the crystal's doping limits, found this defect lower at a charge of −1 and −2, though perhaps on another site. So a stable charge or a level may be missing or wrong here. The charge +1 would be stable if its energy weren't taken to move with the valence-band top from r²SCAN to HSE06. In our runs HSE06 gave about two thirds of such defects a positive charge, so any level near that band may be wrong, and +1 may be stable.", "These numbers aren't settled, and are only for information. With the Fermi level at the valence-band top, the formation energy came out at 2.53 eV at a charge of +1 and 4.67 eV at −3.", "At a charge of −2, where it isn't stable, the last carriers may be the band's own, which only so small a cell holds near the defect.", "At some charges this defect may have a lower structure than the one that is described here, on this site or another. So the values that this is likeliest to change aren't given, and the others are for the structures that were found.", "The remaining notes are on the crystal's structure and ground state.", "An estimate puts this formula's other structure higher. It rests on a stored DFT result in ABINIT's r²SCAN, shifted by a fit to the scale of our DFT code's r²SCAN. Only the shift depends on a structure that a learned potential relaxed.", "In r²SCAN, a gap as narrow as this crystal's is often half the real one, or less."]}, "run_times": {"this_property": ["Our DFT code, r²SCAN single point (12 atoms, 48 k-points): 6 s on 4 vCPUs (AMD EPYC).", "Our DFT code, HSE06 single point with band energies (12 atoms, 72 k-points, bands at 7 k-points): 2.9 min on 16 vCPUs (AMD EPYC).", "Our DFT code, r²SCAN single point with band energies (12 atoms, 96 k-points, bands at 4 k-points): 9 s on 4 vCPUs (AMD EPYC).", "Our DFT code, r²SCAN DFPT permittivity and Born charges with their ground state (12 atoms, 40 k-points): 3.3 min on 16 vCPUs (AMD EPYC).", "Our DFT code, r²SCAN DFPT Γ-point phonons with their ground state (12 atoms, 40 k-points): 11 min on 16 vCPUs (AMD EPYC).", "pydefect, finite-size charge corrections, 29 runs: 2 to 4 s each on 4 vCPUs, summing to 78 s.", "Our DFT code, r²SCAN relaxation of a supercell's atoms, to compare its spins, 4 runs (71 atoms, 1 k-point): from 78 s (2 steps) to 4.5 min (spin-polarised, 4 steps) on 4 vCPUs (Intel Xeon), summing to 11 min.", "Its runs, timed or not, include those on the perfect crystal, and any on an element, but not those behind its hull of competing phases."]}}